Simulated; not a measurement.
{"material": "amorphous Ta₅₈Bi₃₄Ti₈ oxide", "nominal_atomic_percent": {"Bi": 10.9, "O": 67.95, "Ta": 18.59, "Ti": 2.56}, "how_its_cells_were_made": "The learned potential PET-MAD-S 1.6 cooled 6 melts of about 102 atoms (starting temperature 4300 to 4500 K) at 95 to 99 K/ps, with its pressure corrected to DFT's, to 45% of their starting temperature, and then to 300 K in a few ps. VASP, in r²SCAN+rVV10 without spin, then relaxed each glass's atoms and volume at 0 K. Springs kept the hot anions from pairing. So fast a quench leaves more disorder than a real glass has, and the composition may really crystallise or unmix.", "cell": "Number 1 of 6. One cell's values scatter about the glass's.", "atoms_in_the_cell": {"Bi": 11, "O": 70, "Ta": 19, "Ti": 3}, "structure": {"method": "A learned potential's quench, last relaxed in r²SCAN+rVV10 by our DFT code.", "cubic_cell_side_angstrom": 11.401, "positions_angstrom": {"Bi": [[9.93, 6.96, 5.41], [9.34, 0.91, 9.76], [9.63, 6.77, 1.12], [2.36, 2.22, 2.02], [0.19, 8.26, 9.76], [5.73, 4.13, 6.75], [3.55, 11.2, 10.79], [2.04, 0.01, 7.68], [1.68, 10.73, 4.0], [9.78, 2.37, 2.56], [2.42, 5.56, 7.71]], "O": [[7.36, 2.12, 10.88], [8.27, 1.28, 4.12], [10.2, 2.54, 5.79], [10.23, 9.26, 4.71], [3.86, 8.19, 7.27], [4.84, 9.33, 10.77], [7.44, 10.27, 3.54], [1.43, 4.03, 0.92], [0.74, 9.35, 1.56], [2.02, 5.91, 2.81], [5.68, 9.1, 5.19], [0.35, 8.91, 7.8], [2.7, 1.3, 4.02], [5.75, 2.38, 8.02], [9.63, 7.46, 9.54], [2.56, 1.43, 9.25], [8.99, 5.94, 7.08], [3.28, 10.02, 5.37], [0.88, 6.59, 0.53], [8.26, 1.8, 7.95], [4.62, 7.0, 9.5], [7.04, 1.38, 2.12], [3.79, 5.52, 0.1], [1.4, 2.0, 6.37], [7.66, 11.13, 9.34], [11.04, 6.92, 2.73], [3.6, 3.41, 7.23], [8.07, 5.79, 2.17], [6.74, 8.45, 8.67], [1.63, 7.03, 6.12], [3.21, 8.01, 1.13], [5.96, 3.45, 2.56], [7.28, 5.94, 9.46], [5.0, 0.77, 9.54], [4.36, 2.69, 11.08], [4.27, 6.67, 5.08], [2.47, 4.03, 9.55], [11.03, 4.8, 4.34], [9.16, 8.57, 7.04], [6.07, 6.86, 0.5], [10.01, 1.24, 0.83], [10.42, 11.29, 8.09], [4.93, 2.87, 5.02], [4.57, 9.86, 2.42], [10.66, 0.47, 3.28], [6.6, 6.78, 6.68], [6.23, 4.45, 0.42], [8.11, 7.43, 4.44], [7.42, 3.09, 5.45], [1.45, 6.44, 9.44], [6.3, 5.39, 4.12], [3.79, 0.75, 6.51], [2.11, 8.4, 3.78], [5.03, 4.43, 9.14], [0.55, 4.64, 7.17], [10.32, 4.79, 1.34], [9.6, 9.97, 2.01], [3.18, 9.98, 9.02], [5.44, 0.48, 4.02], [0.52, 2.94, 2.97], [2.2, 3.89, 4.91], [9.2, 11.23, 5.81], [6.68, 0.6, 6.25], [5.46, 10.41, 7.64], [6.72, 9.58, 1.1], [1.32, 0.55, 1.31], [0.63, 10.7, 5.83], [10.75, 10.56, 10.76], [5.09, 0.66, 0.96], [5.6, 7.35, 2.79]], "Ta": [[3.07, 7.96, 5.52], [0.44, 4.96, 2.53], [2.11, 5.24, 10.98], [5.11, 8.41, 1.13], [0.46, 3.6, 5.69], [6.31, 7.2, 4.92], [10.5, 9.97, 6.79], [6.28, 5.55, 2.17], [8.18, 7.17, 8.27], [8.61, 1.65, 6.13], [4.09, 2.64, 9.16], [6.07, 2.46, 0.63], [1.6, 7.73, 2.05], [11.01, 10.97, 1.13], [4.86, 8.72, 8.82], [5.15, 10.81, 5.79], [6.12, 10.93, 2.23], [9.24, 10.59, 3.83], [6.42, 2.19, 3.99]], "Ti": [[5.67, 5.66, 10.31], [3.09, 2.37, 5.58], [6.47, 0.59, 8.31]]}}, "density": {"method": "The volume that VASP's r²SCAN+rVV10 gave after the learned potential's quench.", "known_error": "It was 4% from the measured density (root mean square) in 45 oxide glasses and dense films.", "g_per_cm3": 7.84}, "thermal_conductivity": {"method": "Calculated by the harmonic theory of Allen and Feldman, in r²SCAN+rVV10 without spin, by our plane-wave PAW DFT code. That relaxed the cell's atoms again at its volume, to 0.003 eV/Å, and found its force constants by perturbation theory, at 500 eV and Γ. They were interpolated to 4×4×4 wavevectors, with the long-ranged forces of the Born charges. A mode's diffusivity sums its couplings to the others by the heat flux, and we gave that sum's delta function a Gaussian's standard deviation of 1 meV, which is four spacings of the lower half of the modes. The modes have Bose–Einstein statistics, and the structure is frozen at every temperature. Anharmonicity, the long free paths of sound waves, any electrons' heat and a film's interfaces are left out.", "known_error": "It usually reads low, and it failed its check on films. For about 55 bulk oxide glasses at room temperature, it gave a median 0.8 of the measured value, and 0.65 to 1.1 for eight in ten. About a quarter of those were measured as diffusivities, which we multiplied by our own heat capacities. For 19 oxide and nitride films the median was 0.8 too, but that range was 0.5 to 1.6, and it predicted the changes between one laboratory's films no better than assuming none. In–Zn and In–Ga–Zn oxides read 0.45 to 0.75, and no oxide of Hf or Zr could be checked. Other temperatures are nearly unchecked, and the cold values can be much lower still, as Si₃N₄'s was at 100 K.", "at_300_k_w_per_m_k": 0.619, "along_x_y_and_z_at_300_k_w_per_m_k": [0.559, 0.634, 0.665], "by_temperature_w_per_m_k": {"100 K": 0.303, "150 K": 0.418, "200 K": 0.506, "250 K": 0.571, "300 K": 0.619, "400 K": 0.681, "500 K": 0.715, "600 K": 0.736}}, "dielectric_response": {"method": "Perturbation theory in r²SCAN+rVV10 by our DFT code, on a shifted 2×2×2 mesh, with the ions' part from the harmonic modes at Γ. One soft mode can dominate that part in a cell.", "known_error": "These weren't themselves checked against measurements. In 356 oxide cells both constants were a median 2% above those of a method in VASP, whose static constant erred by about 25% against measured oxides. That one was 1.6 to 1.8 times too high for five of nine films with much La or Zr, and only 0.4 to 0.6 of the four highest measured constants, those of Nb₂O₅, SrTa₂O₆, LaLuO₃ and a bismuth borate.", "electronic_dielectric_constant": 4.69, "static_dielectric_constant": 22.8, "mean_born_charges_e": {"Bi": 4.25, "O": -2.53, "Ta": 6.02, "Ti": 5.32}}, "run_times": ["r²SCAN+rVV10 relaxation, perturbation theory with a field and Allen–Feldman sums in our DFT code (103 atoms): 699 s on 16 vCPUs (AMD EPYC)."]}